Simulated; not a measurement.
{"formula": "RbTl3Cl4", "space_group": "Cmmm", "property": "relaxed structure and formation energy", "method": {"name": "r²SCAN+rVV10", "program": "our DFT code"}, "notes": ["A learned potential took the relaxation's first steps, and DFT finished it. No distortion of lower symmetry was looked for, except any that an order of spins or orbitals brings, so the crystal may be unstable against one.", "The values with spin–orbit coupling rest on a further run, with no atom moved. All the others leave it out. In our tests on six compounds, our DFT code and VASP differed by 0.01 eV per atom on average in the coupling's effect on the formation energy.", "The hull is built from a list of measured and predicted phases of these elements, in the same method. Most of those were relaxed by a learned potential and then loosely by DFT, which in a few left the potential's cell as it was.", "Without spin–orbit coupling, which lowers free atoms of Tl, Pb, Bi and Po, the cohesive energy is too high.", "A label such as Tl1 counts that element's sites, in the structure's order.", "The formation energy is relative to bcc Rb, hcp Tl and Cl₂ molecules.", "Our list of phases has no other structure of this formula, so none was compared.", "Without spin–orbit coupling, the gap in r²SCAN+rVV10 of a halide of Tl or Pb is typically about 10% too narrow.", "With spin–orbit coupling a gap in r²SCAN+rVV10 is usually too narrow, so it needn't be nearer the real one than the gap without."], "structure": {"cell": {"a": 9.059, "b": 12.809, "c": 4.532}, "sites": [["Rb", "2a", 0, 0, 0], ["Tl", "2b", 0.5, 0, 0], ["Tl", "4f", 0.25, 0.25, 0.5], ["Cl", "4h", 0.2524, 0, 0.5], ["Cl", "4i", 0, 0.2509, 0]], "relaxed_in": "r²SCAN+rVV10", "before_relaxation": {"source": "a calculated one from the Alexandria database", "space_group": "Cmmm", "cell": {"a": 9.262, "b": 13.098, "c": 4.636}, "sites": [["Rb", "2a", 0, 0, 0], ["Tl", "2b", 0.5, 0, 0], ["Tl", "4f", 0.25, 0.25, 0.5], ["Cl", "4h", 0.2526, 0, 0.5], ["Cl", "4i", 0, 0.251, 0]]}}, "values": {"formation_energy_eV_per_atom": -1.45, "energy_above_hull_meV_per_atom": 31, "cohesive_energy_eV_per_atom": 3.09, "band_gap_eV": 2.89, "gap_is_direct": true, "least_direct_gap_eV": 2.89, "density_g_per_cm3": 5.31, "volume_Å3_per_atom": 32.86, "magnetic_order": "none", "formation_energy_with_spin_orbit_eV_per_atom": -1.383, "band_gap_with_spin_orbit_eV": 2.58, "least_direct_gap_with_spin_orbit_eV": 2.58, "dimensions_of_bonding": 3, "is_polar": false, "nearest_neighbours_Å": {"Tl–Cl": 3.19, "Rb–Cl": 3.21}, "neighbours": {"Rb": "6 Cl (2 at 3.21 and 4 at 3.22 Å) [RbCl₆ octahedron]", "Tl1": "6 Cl at 3.19 Å [TlCl₆ octahedron]", "Tl2": "6 Cl at 3.20 Å [TlCl₆ octahedron]", "Cl1": "4 Tl (2 at 3.19 and 2 at 3.20 Å) and 2 Rb at 3.22 Å", "Cl2": "5 Tl (1 at 3.19 and 4 at 3.20 Å) and 1 Rb at 3.21 Å"}, "lowest_mixture_of_other_formulas": [{"formula": "TlCl", "space_group": "Pm-3m", "share_of_atoms": 0.75, "formation_energy_eV_per_atom": -1.214, "structure_is_from": "the Materials Project"}, {"formula": "RbCl", "space_group": "Pm-3m", "share_of_atoms": 0.25, "formation_energy_eV_per_atom": -2.282, "structure_is_from": "the Materials Project"}], "energy_above_that_mixture_meV_per_atom": 31}, "notes_on_the_results": {"notes": ["Through its 6 Cl, Tl1 shares edges with 10 Tl. Through its 6 Cl, Tl2 shares edges with 8 Tl, and corners with 6 Tl (Tl–Cl–Tl 179 to 180°). That count leaves out Rb.", "The RbCl in the mixture lies 5 meV per atom below its usual form, which is in space group Fm-3m (COD 9009736).", "The relaxed crystal is itself among the listed phases, one from Alexandria.", "No moments survive from a start with parallel spins.", "The band gap is direct, at Γ. The valence bands are as high at the zone-boundary point k = (0, 1, 0.5), to within 0.01 eV. Here k is in the reciprocal axes of the conventional cell."], "on_the_method": {"known_error": "On compounds with a large volume per atom in our tests, it missed measured formation enthalpies by 0.06 eV per atom and volumes by 1.7% on average. Its competing phases and elements may have used any of our builds. Put on one zero, their energies agreed within 0.13 meV per atom in nine of ten, but about one magnetic run in fifty ended in another state."}}, "run_times": {"relaxation_and_ground_state": ["The learned potential PET-MAD, first guess at the structure, which DFT may not use (8 atoms): 13 s on 4 vCPUs (AMD EPYC).", "Our DFT code, r²SCAN+rVV10 single point, 2 runs (8 atoms, 32 k-points): 7 s and 13 s (spin-polarised) on 4 vCPUs (Intel Xeon).", "Our DFT code, r²SCAN+rVV10 relaxation (8 atoms, 32 k-points, 5 steps): 12 s on 4 vCPUs (Intel Xeon).", "Our DFT code, r²SCAN+rVV10 relaxation (8 atoms, 128 k-points, 4 steps): 12 s on 16 vCPUs (Intel Xeon).", "Our DFT code, r²SCAN+rVV10 single point with band energies, 2 runs (8 atoms, 32 k-points): 9 s (bands at 17 k-points) and 18 s (bands at 63 k-points) on 4 vCPUs (Intel Xeon).", "Our DFT code, r²SCAN+rVV10+SOC single point with band energies, 2 runs (8 atoms, 32 k-points): 6 s (bands at 8 k-points) and 12 s (with a search for the band edges over many further k-points) on 16 vCPUs (Intel Xeon).", "Together these used 13 vCPU-minutes."]}}